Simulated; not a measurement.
{"formula": "C24H28Ni2", "space_group": "P-1", "property": "orbital make-up of the electronic states", "method": {"name": "r²SCAN+rVV10, with Löwdin's projections of the states", "program": "our DFT code", "known_error": "In our tests on 61 crystals, our DFT code and VASP agreed within 0.05 eV on a centre and 1 point on a share nine times in ten, but another choice of orbitals often changes a share by 10 to 60% of itself, and typically moves a centre by 0.1 eV, or by 0.3 for an early metal's d and 0.7 for a metal's p."}, "notes": ["Our DFT code projects the states on free atoms' orbitals, made orthogonal by Löwdin's method, and our own script averages over energy, so counts and shares are approximate.", "A shell's centre is the mean energy of the middle 80% of its filled states, over all its element's atoms, and its marks are the means around their 10% and 90% points. Its count includes its share of the bonds, so a formally empty shell has one too.", "Energies are from the valence-band top, and states are counted down to −12 eV, or −17 for C 2p. A shell may have gaps between its marks, so its centre is a mean and needn't be a level. Weight in a distant band can pull a mark far out, and the centre too.", "The shares of the highest filled and the lowest empty state are means over any states that are degenerate with them. Those within 0.3 eV can differ, since a flatter band nearby can outweigh that state.", "The rest of the states lies in shells that aren't named, such as most elements' outer s, or in no orbital, as between the atoms. Most metals' empty p shells aren't projected on, so their neighbours' counts and shares take in part of that weight.", "The remaining notes are on the crystal's structure and ground state.", "Without a U, the gap in r²SCAN+rVV10 of a compound with moments on an open d shell can be several times too narrow.", "r²SCAN+rVV10 can choose the wrong magnetic order, or give one to a crystal that really has none."], "caution": "The crystal's structure or ground state is in some doubt; see the notes after the results.", "values": {"filled_shells": {"Ni 3d": {"electrons_per_atom": 8.6, "centre_eV": -2.53, "lower_mark_eV": -4.6, "upper_mark_eV": -1.2}, "C 2p": {"electrons_per_atom": 3.1, "centre_eV": -6.86, "lower_mark_eV": -11.9, "upper_mark_eV": -3.0}, "H 1s": {"electrons_per_atom": 0.6, "centre_eV": -7.2, "lower_mark_eV": -10.4, "upper_mark_eV": -5.1}}, "shares_within_0.3_eV_of_the_valence_band_top_percent": {"C 2p": 58, "Ni 3d": 37, "H 1s": 3, "the rest": 2}, "shares_within_0.3_eV_of_the_conduction_band_bottom_percent": {"Ni 3d": 49, "C 2p": 46, "H 1s": 2, "the rest": 3}, "shares_of_the_highest_filled_state_percent": {"C 2p": 60, "Ni 3d": 36, "H 1s": 3, "the rest": 1}, "shares_of_the_lowest_empty_state_percent": {"Ni 3d": 52, "C 2p": 42, "H 1s": 2, "the rest": 3}}, "structure": {"cell": {"a": 7.305, "b": 8.071, "c": 9.721, "alpha": 68.12, "beta": 90.02, "gamma": 62.66}, "sites": [["Ni", "2i", 0.1534, 0.0758, 0.2978], ["C", "2i", 0.0226, 0.8781, 0.3747], ["C", "2i", 0.057, 0.8918, 0.5134], ["C", "2i", 0.0987, 0.687, 0.3503], ["C", "2i", 0.1198, 0.9148, 0.7363], ["C", "2i", 0.1617, 0.7724, 0.6685], ["C", "2i", 0.2513, 0.294, 0.1698], ["C", "2i", 0.2195, 0.8582, 0.8926], ["C", "2i", 0.2443, 0.1866, 0.0842], ["C", "2i", 0.3094, 0.5469, 0.743], ["C", "2i", 0.3977, 0.1469, 0.309], ["C", "2i", 0.3901, 0.9741, 0.1684], ["C", "2i", 0.4842, 0.949, 0.3076], ["H", "2i", 0.0127, 0.3713, 0.6299], ["H", "2i", 0.1213, 0.7139, 0.2343], ["H", "2i", 0.1581, 0.4573, 0.1366], ["H", "2i", 0.1186, 0.9677, 0.9365], ["H", "2i", 0.1473, 0.2537, 0.9735], ["H", "2i", 0.2496, 0.5649, 0.4266], ["H", "2i", 0.2527, 0.4631, 0.7062], ["H", "2i", 0.2505, 0.7055, 0.9707], ["H", "2i", 0.3307, 0.4868, 0.8662], ["H", "2i", 0.3696, 0.8574, 0.8938], ["H", "2i", 0.4444, 0.1792, 0.397], ["H", "2i", 0.4656, 0.5086, 0.7157], ["H", "2i", 0.4215, 0.8538, 0.1329], ["H", "2i", 0.3945, 0.1939, 0.6052]], "relaxed_in": "r²SCAN+rVV10", "starting_structure": "a measured one from the Crystallography Open Database"}, "ground_state": {"method": "r²SCAN+rVV10", "program": "our DFT code", "energy_above_hull_meV_per_atom": 170, "magnetic_order": "antiferromagnetic"}, "notes_on_the_results": {"notes": ["The remaining notes are on the crystal's structure and ground state.", "Its volume ends 6% smaller than in the measured structure from which it began. The calculation leaves out thermal and zero-point expansion.", "Against the structure on which the magnetic orders were first compared, the lowest one's relaxation strains the crystal by up to 2.0% and shifts atoms by up to 0.14 Å."]}, "run_times": {"this_property": ["Our DFT code, r²SCAN+rVV10 single point with density of states (54 atoms, 100 k-points, 567-point k-mesh for the density of states, spin-polarised): 16 min on 16 vCPUs (AMD EPYC)."]}}